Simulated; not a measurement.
{"formula": "CuGa2AsSe2", "space_group": "Cmc2_1", "property": "Bader charges", "method": {"name": "r²SCAN, with Bader's analysis of the density", "program": "our DFT code", "known_error": "In our tests on over 100 crystals, our DFT code's and VASP's mean charges of an element differed by 0.01 e in the median, and by about 0.3 e at most, in perchlorates, where our DFT code's match a calculation with all the electrons."}, "notes": ["A Bader charge is not an oxidation state: in a salt it's usually smaller, and in an alloy it also counts how the atoms share the space.", "Our own script averages the atoms' charges, and gives any maximum of the density on a bond between two like atoms of a non-metal or metalloid to those atoms.", "The remaining notes are on the crystal's structure and ground state.", "r²SCAN puts Cu's and Ag's filled d levels too high, so such a compound's gap is typically 0.6 to 1.1 eV too narrow, and can close."], "structure": {"cell": {"a": 11.905, "b": 6.869, "c": 6.599}, "sites": [["Cu", "4a", 0, 0.1682, 0], ["Ga", "8b", 0.1553, 0.3238, 0.4846], ["As", "4a", 0, 0.1472, 0.3544], ["Se", "8b", 0.1669, 0.3335, 0.8659]], "relaxed_in": "r²SCAN", "starting_structure": "a calculated one from the Alexandria database"}, "values": {"mean_charges_e": {"Cu": 0.31, "Ga": 0.91, "As": -0.57, "Se": -0.78}, "mean_basin_volumes_Å3": {"Cu": 15.9, "Ga": 16.2, "As": 27.1, "Se": 29.8}}, "ground_state": {"method": "r²SCAN", "program": "our DFT code", "energy_above_hull_meV_per_atom": 99, "magnetic_order": "none"}, "run_times": {"this_property": ["Our DFT code, r²SCAN single point with Bader charges (12 atoms, 144 k-points): 38 s on 4 vCPUs (AMD EPYC)."]}}